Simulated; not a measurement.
{"formula": "RbBaScSi3O9", "space_group": "P2_1/c", "property": "relaxed structure and formation energy", "method": {"name": "r²SCAN", "program": "dft", "known_error": "On oxides and halides in our tests, it missed measured formation enthalpies by 0.07 eV per atom and volumes by 1% on average. Its competing phases and elements may have used any of our builds. Put on one zero, their energies agreed within 0.13 meV per atom in nine of ten, but about one magnetic run in fifty ended in another state."}, "notes": ["A learned potential took the relaxation's first steps, and DFT finished it. No distortion of lower symmetry was looked for, except any that an order of spins or orbitals brings, so the crystal may be unstable against one.", "The hull is built from a list of measured and predicted phases of these elements, in the same method. Most of those were relaxed by a learned potential and then loosely by DFT, which in a few left the potential's cell as it was.", "In our tests the cohesive energies of 22 transition metals missed by 0.4 eV per atom on average, and a compound carries its elements' errors in proportion.", "A label such as Si1 counts that element's sites, in the structure's order.", "Our list of phases has no other structure of this formula, so none was compared.", "The gap in r²SCAN is typically 20 to 30% too narrow, by our tests."], "values": {"formation_energy_eV_per_atom": -3.189, "energy_above_hull_meV_per_atom": 0, "cohesive_energy_eV_per_atom": 6.28, "band_gap_eV": 5.49, "gap_is_direct": true, "least_direct_gap_eV": 5.49, "density_g_per_cm3": 3.89, "volume_Å3_per_atom": 14.1, "magnetic_order": "none", "dimensions_of_bonding": 3, "is_polar": false, "nearest_neighbours_Å": {"Si–O": 1.59, "Sc–O": 2.05, "Ba–O": 2.65, "Rb–O": 2.98}, "neighbours": {"Rb": "12 O at 2.98 to 3.49 Å and 1 Si at 3.41 Å [1 more O at 4.12 Å]", "Ba": "10 O at 2.65 to 3.52 Å [3 more O at 3.86 to 3.90 Å]", "Sc": "6 O at 2.05 to 2.18 Å [ScO₆ octahedron, angles 82 to 97°]", "Si1, Si2 and Si3": "4 O at 1.59 to 1.67 Å [SiO₄ tetrahedron, angles 103 to 121°]", "O1": "2 Si at 1.66 and 1.67 Å (134° apart), 2 Ba at 3.16 and 3.46 Å and 2 Rb at 3.25 and 3.49 Å", "O2": "2 Si at 1.65 and 1.67 Å (131° apart) and 2 Rb at 3.01 and 3.10 Å", "O3 and O8": "1 Si at 1.61 Å, 1 Sc at 2.17 to 2.18 Å (Si–O–Sc 128°) and 2 Ba at 2.70 to 2.94 Å", "O4 and O6": "1 Si at 1.60 Å, 1 Sc at 2.11 Å (Si–O–Sc 135 to 142°), 1 Ba at 2.65 to 2.79 Å and 1 Rb at 3.15 to 3.40 Å", "O5": "1 Si at 1.59 Å, 1 Sc at 2.05 Å (Si–O–Sc 153°) and 2 Rb at 2.98 and 3.30 Å", "O7": "2 Si at 1.65 and 1.67 Å (129° apart), 2 Rb at 3.01 and 3.07 Å and 1 Ba at 3.51 Å", "O9": "1 Si at 1.59 Å, 1 Sc at 2.05 Å (Si–O–Sc 148°) and 2 Rb at 2.98 and 3.36 Å"}, "shortest_distances_of_other_pairs_Å": {"Si–Si": 3.0, "Sc–Si": 3.41, "Ba–Si": 3.58, "Ba–Sc": 3.88, "Rb–Ba": 3.97}, "lowest_mixture_of_other_formulas": [{"formula": "RbBaScSi2O7", "space_group": "P2_1/m", "share_of_atoms": 0.6, "formation_energy_eV_per_atom": -3.212, "structure_is_from": "our own calculations"}, {"formula": "Rb2Si7O15", "space_group": "Cc", "share_of_atoms": 0.2, "formation_energy_eV_per_atom": -2.924, "structure_is_by_analogy": true}, {"formula": "BaSc2Si3O10", "space_group": "P2_1/m", "share_of_atoms": 0.133, "formation_energy_eV_per_atom": -3.393, "structure_is_from": "the Materials Project"}, {"formula": "BaSi2O5", "space_group": "Pnma", "share_of_atoms": 0.067, "formation_energy_eV_per_atom": -3.175, "structure_is_from": "the Materials Project"}], "energy_above_that_mixture_meV_per_atom": -13}, "measured": ["Measured at an unlisted temperature: a = 6.957 Å, b = 10.199 Å, c = 13.761 Å and β = 120.30° (Wierzbicka-Wieczorek et al., The Canadian Mineralogist, 2010; COD 9013816). The relaxed volume is 0.4% larger. In the measured cell, the relaxed fractional coordinates put every atom within 0.02 Å of its measured place.", "Measured: volume 14.05 Å³/atom (diffraction)."], "structure": {"cell": {"a": 6.97, "b": 10.226, "c": 13.758, "beta": 120.36}, "sites": [["Rb", "4e", 0.1648, 0.0537, 0.4207], ["Ba", "4e", 0.1711, 0.0588, 0.9122], ["Sc", "4e", 0.4777, 0.5039, 0.7343], ["Si", "4e", 0.1155, 0.2482, 0.6229], ["Si", "4e", 0.2503, 0.7465, 0.816], ["Si", "4e", 0.3698, 0.7357, 0.058], ["O", "4e", 0.0092, 0.2478, 0.2067], ["O", "4e", 0.0998, 0.7149, 0.0048], ["O", "4e", 0.1939, 0.1072, 0.1107], ["O", "4e", 0.2408, 0.6297, 0.7364], ["O", "4e", 0.2793, 0.1275, 0.6536], ["O", "4e", 0.3014, 0.6069, 0.295], ["O", "4e", 0.4097, 0.706, 0.9498], ["O", "4e", 0.44, 0.6132, 0.5899], ["O", "4e", 0.4945, 0.1252, 0.352]], "relaxed_in": "r²SCAN", "before_relaxation": {"source": "a measured one from the Crystallography Open Database", "space_group": "P2_1/c", "cell": {"a": 6.957, "b": 10.199, "c": 13.761, "beta": 120.3}, "sites": [["Rb", "4e", 0.1647, 0.0543, 0.4205], ["Ba", "4e", 0.1712, 0.0592, 0.9124], ["Sc", "4e", 0.4777, 0.5041, 0.7342], ["Si", "4e", 0.1154, 0.2485, 0.6233], ["Si", "4e", 0.2508, 0.7468, 0.8164], ["Si", "4e", 0.369, 0.7359, 0.0581], ["O", "4e", 0.0078, 0.2464, 0.2062], ["O", "4e", 0.0984, 0.7158, 0.0043], ["O", "4e", 0.1953, 0.1073, 0.1115], ["O", "4e", 0.2414, 0.6296, 0.7379], ["O", "4e", 0.2773, 0.1273, 0.6538], ["O", "4e", 0.3013, 0.6067, 0.2951], ["O", "4e", 0.4105, 0.7074, 0.9505], ["O", "4e", 0.4392, 0.6134, 0.5903], ["O", "4e", 0.4959, 0.1246, 0.3528]]}}, "notes_on_the_results": {"notes": ["Through its 10 O, Ba shares edges with 2 Ba, 3 Sc and 5 Si, and corners with 2 Ba and 4 Si. Through its 6 O, Sc shares edges with 3 Ba, and corners with 6 Si. Through their 4 O, Si1 and Si2 each share edges with 2 Ba, and corners with 1 Ba, 2 Sc and 2 Si (Si–O–Si 129 to 134°). Through its 4 O, Si3 shares an edge with 1 Ba, and corners with 2 Ba, 2 Sc and 2 Si (Si–O–Si 129 to 131°). That count leaves out Rb.", "The formation energy is relative to bcc Rb, bcc Ba, hcp Sc (ferromagnetic in r²SCAN, unlike the real metal; the moments lower that metal by about 40 meV per Sc atom), diamond Si and O₂ molecules.", "The relaxed crystal is itself among the listed phases, one from the Materials Project, and the Materials Project or the COD lists a sample in its space group.", "No moments survive from a start with parallel spins.", "The band gap is direct, at Γ. The valence bands are as high at a point near k = (0.4, 0.25, −0.57), to within 0.01 eV. Here k is in the reciprocal axes of the conventional cell."]}, "run_times": {"relaxation_and_ground_state": ["The learned potential PET-MAD, first guess at the structure, which DFT may not use (60 atoms): 24 s on 4 vCPUs (AMD EPYC).", "r²SCAN single point, 2 runs (60 atoms): 18 s (12 k-points, spin-polarised) and 22 s (54 k-points) on 16 vCPUs (AMD EPYC).", "r²SCAN relaxation (60 atoms, 12 k-points, 5 steps): 18 s on 16 vCPUs (AMD EPYC).", "r²SCAN single point with band energies, 2 runs (60 atoms, 12 k-points): 21 s (bands at 19 k-points) and 36 s (bands at 54 k-points) on 16 vCPUs (AMD EPYC).", "Together these used 32 vCPU-minutes."]}}